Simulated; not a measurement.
{"formula": "TlAcI4", "space_group": "C2/m", "property": "relaxed structure and formation energy", "method": {"name": "r²SCAN+rVV10", "program": "our DFT code", "known_error": "On layered crystals in our tests, it missed measured formation enthalpies by 0.08 eV per atom and volumes by 1.9% on average."}, "notes": ["The values with spin–orbit coupling rest on a further run, with no atom moved. All the others leave it out. In our tests on six compounds, our DFT code and VASP differed by 0.01 eV per atom on average in the coupling's effect on the formation energy.", "The hull is built from a list of measured and predicted phases of these elements, in the same method. Most of those were relaxed by a learned potential and then loosely by DFT, which in a few left the potential's cell as it was.", "Without spin–orbit coupling, which lowers free atoms of Tl, Pb, Bi and Po, the cohesive energy is too high.", "A label such as I1 counts that element's sites, in the structure's order.", "The formation energy is relative to hcp Tl, fcc Ac and solid I₂.", "Our list of phases has no other structure of this formula, so none was compared.", "Actinium has no stable isotope, so this crystal is radioactive.", "Without spin–orbit coupling, the gap in r²SCAN+rVV10 of a halide of Tl or Pb is typically about 10% too narrow.", "With spin–orbit coupling a gap in r²SCAN+rVV10 is usually too narrow, so it needn't be nearer the real one than the gap without."], "structure": {"cell": {"a": 13.89, "b": 4.886, "c": 8.687, "beta": 102.42}, "sites": [["Tl", "2a", 0, 0, 0], ["Ac", "2d", 0, 0.5, 0.5], ["I", "4i", 0.132, 0, 0.3923], ["I", "4i", 0.3669, 0, 0.1477]], "relaxed_in": "r²SCAN+rVV10", "before_relaxation": {"source": "a calculated one from the Alexandria database", "space_group": "C2/m", "cell": {"a": 15.176, "b": 4.937, "c": 8.893, "beta": 99.92}, "sites": [["Tl", "2a", 0, 0, 0], ["Ac", "2d", 0, 0.5, 0.5], ["I", "4i", 0.1214, 0, 0.3889], ["I", "4i", 0.3805, 0, 0.1636]]}}, "values": {"formation_energy_eV_per_atom": -1.377, "energy_above_hull_meV_per_atom": 94, "cohesive_energy_eV_per_atom": 3.38, "band_gap_eV": 2.65, "gap_is_direct": false, "least_direct_gap_eV": 2.82, "density_g_per_cm3": 5.42, "volume_Å3_per_atom": 47.98, "magnetic_order": "none", "formation_energy_with_spin_orbit_eV_per_atom": -1.336, "band_gap_with_spin_orbit_eV": 2.55, "least_direct_gap_with_spin_orbit_eV": 2.68, "dimensions_of_bonding": 2, "is_polar": false, "nearest_neighbours_Å": {"Ac–I": 3.22, "Tl–I": 3.47}, "neighbours": {"Tl": "6 I (4 at 3.47 and 2 at 3.51 Å) [TlI₆ octahedron, angles 81 to 99°]", "Ac": "6 I (2 at 3.22 and 4 at 3.31 Å) [AcI₆ octahedron, angles 85 to 95°]", "I1": "2 Ac at 3.31 Å and 1 Tl at 3.51 Å", "I2": "1 Ac at 3.22 Å and 2 Tl at 3.47 Å"}, "lowest_mixture_of_other_formulas": [{"formula": "AcI3", "space_group": "P6_3/m", "share_of_atoms": 0.667, "formation_energy_eV_per_atom": -1.845, "structure_is_by_analogy": true}, {"formula": "TlI", "space_group": "Cmcm", "share_of_atoms": 0.333, "formation_energy_eV_per_atom": -0.724, "structure_is_from": "the Materials Project"}], "energy_above_that_mixture_meV_per_atom": 94}, "notes_on_the_results": {"notes": ["DFT reaches this structure both by itself and after a learned potential has taken the relaxation's first steps. No distortion of lower symmetry was looked for, except any that an order of spins or orbitals brings, so the crystal may be unstable against one.", "Through its 6 I, Tl shares edges with 2 Tl and 4 Ac. Through its 6 I, Ac shares edges with 4 Tl and 2 Ac.", "The strongest bonds, judged by their lengths, form layers, and the shortest contact between those is I–I at 4.19 Å.", "No moments survive from a start with parallel spins.", "The band gap is indirect, from the zone-boundary point k = (0, 0, 0.5) to the zone-boundary point k = (1, 0, 0). The least direct gap lies at the zone-boundary point k = (1, 0, −0.5). Here k is in the reciprocal axes of the conventional cell."]}, "run_times": {"relaxation_and_ground_state": ["The learned potential PET-MAD, first guess at the structure, which DFT may not use (6 atoms): 14 s on 4 vCPUs (Intel Xeon).", "Our DFT code, r²SCAN+rVV10 single point, 3 runs (6 atoms): from 42 s (24 k-points) to 89 s (36 k-points, spin-polarised) on 4 vCPUs (Intel Xeon), summing to 3.6 min.", "Our DFT code, r²SCAN+rVV10 relaxation, 3 runs (6 atoms): from 2.3 min (24 k-points, 5 steps) to 8.8 min (36 k-points, 17 steps) on 4 vCPUs (Intel Xeon), summing to 14 min.", "Our DFT code, r²SCAN+rVV10 relaxation (6 atoms, 162 k-points, 2 steps): 35 s on 16 vCPUs (Intel Xeon).", "Our DFT code, r²SCAN+rVV10 single point with band energies (6 atoms, 36 k-points, bands at 87 k-points): 17 s on 16 vCPUs (Intel Xeon).", "Our DFT code, r²SCAN+rVV10 single point with band energies (6 atoms, 36 k-points, bands at 39 k-points): 54 s on 4 vCPUs (Intel Xeon).", "Our DFT code, r²SCAN+rVV10+SOC single point with band energies, 2 runs (6 atoms, 24 k-points): 42 s (bands at 12 k-points) and 5.3 min (with a search for the band edges over many further k-points) on 16 vCPUs (Intel Xeon).", "Together these used 3.1 vCPU-hours."]}}